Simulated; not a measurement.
{"formula": "V4MoSn", "space_group": "Cmmm", "property": "relaxed structure and formation energy", "method": {"name": "r²SCAN", "program": "dft", "known_error": "On magnetic metals in our tests, it missed measured formation enthalpies by 0.08 eV per atom and volumes by 2% on average. Its competing phases and elements may have used any of our builds. Put on one zero, their energies agreed within 0.13 meV per atom in nine of ten, but about one magnetic run in fifty ended in another state."}, "notes": ["A learned potential took the relaxation's first steps, and DFT finished it. No distortion of lower symmetry was looked for, except any that an order of spins or orbitals brings, so the crystal may be unstable against one.", "The values with spin–orbit coupling rest on a further run, with no atom moved and the spins started along c. All the others leave it out.", "The hull is built from a list of measured and predicted phases of these elements, in the same method. Most of those were relaxed by a learned potential and then loosely by DFT, which in a few left the potential's cell as it was.", "In our tests the cohesive energies of 22 transition metals missed by 0.4 eV per atom on average, and a compound carries its elements' errors in proportion.", "The states at the Fermi level are averaged over about 0.1 eV.", "A label such as V1 counts that element's sites, in the structure's order.", "The formation energy is relative to bcc V, bcc Mo and grey Sn.", "Our list of phases has no other structure of this formula, so none was compared.", "r²SCAN puts grey tin, the reference for Sn, about 0.1 eV per atom too far below white tin, the metal (against the real difference in Mehl et al., arXiv:2010.07168). So a metal's formation energy can be about 0.1 eV too high for each Sn atom, as our fit to measured intermetallics also finds, with a wide scatter. That changes its energy above the hull only where elemental Sn is a competing phase.", "r²SCAN can give a metal moments that are too large, or that the real one lacks, and can choose the wrong order."], "structure": {"cell": {"a": 4.363, "b": 9.298, "c": 4.416}, "sites": [["V", "4i", 0, 0.3253, 0], ["V", "4j", 0, 0.1793, 0.5], ["Mo", "2a", 0, 0, 0], ["Sn", "2c", 0.5, 0, 0.5]], "relaxed_in": "r²SCAN", "before_relaxation": {"source": "a calculated one from the Alexandria database", "space_group": "Cmmm", "cell": {"a": 4.389, "b": 9.271, "c": 4.434}, "sites": [["V", "4i", 0, 0.3233, 0], ["V", "4j", 0, 0.1787, 0.5], ["Mo", "2a", 0, 0, 0], ["Sn", "2c", 0.5, 0, 0.5]]}}, "values": {"formation_energy_eV_per_atom": -0.047, "energy_above_hull_meV_per_atom": 94, "cohesive_energy_eV_per_atom": 4.64, "band_gap_eV": 0.0, "states_at_fermi_level_per_eV_per_atom": 0.8, "unenhanced_sommerfeld_coefficient_mJ_per_K2_per_mol_of_atoms": 1.89, "density_g_per_cm3": 7.76, "volume_Å3_per_atom": 14.93, "magnetic_order": "antiferromagnetic", "kind_of_order_is_decided_in_this_method": true, "net_moment_μB_per_formula_unit": 0.0, "formation_energy_with_spin_orbit_eV_per_atom": -0.047, "band_gap_with_spin_orbit_eV": 0.0, "states_at_fermi_level_with_spin_orbit_per_eV_per_atom": 0.8, "dimensions_of_bonding": 3, "is_polar": false, "nearest_neighbours_Å": {"V–V": 2.55, "V–Mo": 2.72, "V–Sn": 2.74}, "neighbours": {"V1": "9 V (4 at 2.59, 4 at 3.10 and 1 at 3.25 Å), 3 Mo (2 at 2.72 and 1 at 3.02 Å) and 2 Sn at 2.74 Å", "V2": "9 V (4 at 2.55 to 2.59 and 5 at 3.10 to 3.33 Å), 3 Sn (2 at 2.75 and 1 at 2.98 Å) and 2 Mo at 2.77 Å", "Mo": "10 V (4 at 2.72, 4 at 2.77 and 2 at 3.02 Å) and 4 Sn at 3.10 Å", "Sn": "10 V (4 at 2.74, 4 at 2.75 and 2 at 2.98 Å) and 4 Mo at 3.10 Å"}, "lowest_mixture_of_other_formulas": [{"formula": "V3Mo2", "space_group": "R-3m", "share_of_atoms": 0.417, "formation_energy_eV_per_atom": -0.121, "structure_is_by_analogy": true}, {"formula": "V3Sn", "space_group": "Pm-3n", "share_of_atoms": 0.333, "formation_energy_eV_per_atom": -0.147, "structure_is_from": "the Materials Project"}, {"formula": "V2Sn", "space_group": "I4/mmm", "share_of_atoms": 0.25, "formation_energy_eV_per_atom": -0.17, "structure_is_from": "OQMD"}], "energy_above_that_mixture_meV_per_atom": 94}, "run_times": {"relaxation_and_ground_state": ["The learned potential PET-OMat, first guess at the structure, which DFT may not use (6 atoms): 11 s on 4 vCPUs (AMD EPYC).", "r²SCAN single point, 22 runs: from 10 s (6 atoms, 120 k-points, spin-polarised) to 54 s (6 atoms, 360 k-points, spin-polarised, light settings) on 4 vCPUs (Intel Xeon), summing to 12 min.", "r²SCAN single point, 16 runs (spin-polarised): from 11 s (12 atoms, 180 k-points, light settings) to 43 s (12 atoms, 576 k-points) on 16 vCPUs (Intel Xeon), summing to 4.8 min.", "r²SCAN relaxation, 3 runs (spin-polarised, 5 steps): from 12 s (6 atoms, 400 k-points) to 37 s (12 atoms, 240 k-points) on 16 vCPUs (Intel Xeon), summing to 68 s.", "r²SCAN single point with band energies (12 atoms, 576 k-points, bands at 326 k-points, spin-polarised): 1.8 min on 16 vCPUs (Intel Xeon).", "r²SCAN single point with density of states (12 atoms, 120 k-points, 960-point k-mesh for the density of states, spin-polarised): 21 s on 16 vCPUs (Intel Xeon).", "r²SCAN+SOC single point with density of states (12 atoms, 120 k-points, 960-point k-mesh for the density of states): 2.4 min on 16 vCPUs (Intel Xeon).", "Together these used 3.6 vCPU-hours."]}}